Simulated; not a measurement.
{"formula": "Hf2GeAs", "space_group": "P4/mmm", "property": "Bader charges", "method": {"name": "r²SCAN, with Bader's analysis of the density", "program": "our DFT code", "known_error": "In our tests on over 100 crystals, our DFT code's and VASP's mean charges of an element differed by 0.01 e in the median, and by about 0.3 e at most, in perchlorates, where our DFT code's match a calculation with all the electrons."}, "notes": ["Sites are numbered by element in the order of the structure's list, and are given only where an element's atoms differ by 0.05 e or more.", "A Bader charge is not an oxidation state: in a salt it's usually smaller, and in an alloy it also counts how the atoms share the space.", "Our own script averages the atoms' charges, and gives any maximum of the density on a bond between two like atoms of a non-metal or metalloid to those atoms.", "Electrons between the atoms, as in an electride, count as an atom's unless the density has a maximum there.", "The values leave out spin–orbit coupling."], "structure": {"cell": {"a": 3.825, "c": 5.403}, "sites": [["Hf", "1a", 0, 0, 0], ["Hf", "1d", 0.5, 0.5, 0.5], ["Ge", "1b", 0, 0, 0.5], ["As", "1c", 0.5, 0.5, 0]], "relaxed_in": "r²SCAN", "starting_structure": "a calculated one from the Alexandria database"}, "values": {"mean_charges_e": {"Hf": 1.69, "Ge": -1.67, "As": -1.7}, "charges_of_unlike_sites_e": {"Hf1": 1.72, "Hf2": 1.66}, "mean_basin_volumes_Å3": {"Hf": 14.4, "Ge": 25.0, "As": 25.2}}, "ground_state": {"method": "r²SCAN", "program": "our DFT code", "energy_above_hull_meV_per_atom": 23, "magnetic_order": "none"}, "run_times": {"this_property": ["Our DFT code, r²SCAN single point with Bader charges (4 atoms, 2,592 k-points): 26 s on 4 vCPUs (Intel Xeon)."]}}